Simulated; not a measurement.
{"formula": "CsSc2Cl7", "space_group": "P2_1/m", "property": "effective masses", "method": {"name": "r²SCAN+rVV10 without spin–orbit coupling or phonons, as the bare bands' conductivity masses, averaged over each edge's carriers at 300 K", "program": "The DFT code and BoltzTraP2 26.3.1"}, "notes": ["A carrier's mass is the harmonic mean over directions.", "The distance to the next band is the least at one k-point, among the states within 0.1 eV of the edge.", "Coordinates of k are in the reciprocal axes of the conventional cell.", "The remaining notes are on the crystal's structure and ground state.", "The gap of a halide in r²SCAN+rVV10 is typically 25 to 35% too narrow, by our tests."], "caution": "Some of these results are doubtful; see the notes after them.", "structure": {"cell": {"a": 6.296, "b": 11.974, "c": 7.33, "beta": 90.26}, "sites": [["Cs", "2e", 0.0536, 0.25, 0.3614], ["Sc", "4f", 0.4054, 0.1095, 0.8499], ["Cl", "2e", 0.1023, 0.25, 0.8633], ["Cl", "2e", 0.555, 0.25, 0.085], ["Cl", "2e", 0.5621, 0.25, 0.6304], ["Cl", "4f", 0.2436, 0.0035, 0.6208], ["Cl", "4f", 0.262, 0.499, 0.1135]], "relaxed_in": "r²SCAN+rVV10", "starting_structure": "a calculated one from the Open Quantum Materials Database"}, "values": {"electron_mass_mₑ": 4.0, "electron_masses_by_direction_mₑ": {"along b": 2.1, "at 7° from a": 4.5, "at 7° from the normal to the ab plane": 17}, "electron_density_of_states_mass_mₑ": 3.9, "effective_density_of_conduction_states_at_300_K_per_cm3": 2e+20, "conduction_bottom_at": "zone-boundary point k = (0.5, 0, 0)", "distance_to_the_next_conduction_band_eV": 0.08, "hole_mass_mₑ": 9.5, "hole_masses_by_direction_mₑ": {"along a": 4.8, "along c": 12, "along b": 48}, "hole_density_of_states_mass_mₑ": 13, "effective_density_of_valence_states_at_300_K_per_cm3": 1.1e+21, "valence_top_at": "near k = (0.02, 0.06, 0.2)", "distance_to_the_next_valence_band_eV": 0.0}, "ground_state": {"method": "r²SCAN+rVV10", "program": "dft", "energy_above_hull_meV_per_atom": 19, "magnetic_order": "none"}, "notes_on_the_results": {"on_the_method": {"known_error": "We have no test on bands as narrow as its electrons' and holes', whose masses depend strongly on the functional, and whose real carriers often hop as small polarons."}}, "run_times": {"this_property": ["r²SCAN+rVV10 single point with band energies, 6 runs (20 atoms, 16 k-points): from 17 s (bands at 38 k-points) to 41 s (bands at 320 k-points) on 16 vCPUs (Intel Xeon), summing to 3.1 min.", "r²SCAN+rVV10 single point with band energies (20 atoms, 16 k-points, bands at 2 k-points): 22 s on 4 vCPUs (Intel Xeon).", "BoltzTraP2, band interpolation and Boltzmann transport (20 atoms, 13 bands, 666 irreducible k-points): 25 s on 4 vCPUs (AMD EPYC).", "Together these used 52 vCPU-minutes."]}}